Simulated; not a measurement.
{"step": "cyclo[C(CH2CH3)CH2CH2CHCH]* → EtCpH* + H*", "abbreviations": {"EtCpH": "1-ethylcyclopentadiene, C7H10"}, "face": "Rh(100)", "about": "Part of a network of reactions for the thermal atomic layer deposition of Rh on itself. The slab was cut from the crystal at rev-vdW-DF2's lattice (a = 3.811 Å), and is 7.6 Å thick, with its lowest 60% of atoms held. In rev-vdW-DF2 its surface energy is 14% above that of the lowest face that was tried, (111). In rev-vdW-DF2's tests of this slab with Cl, CO and an adatom, a finer k-mesh than the energies' moved an energy of adsorption by up to 0.01 eV (0.6%), a wider cell (where the site was the same) by 0.007 eV (0.4%), and more held layers by 0.02 eV (1.1%), where the percentages are of those energies' mean size.", "method": "Plane-wave PAW DFT in our DFT code. rev-vdW-DF2 made the structures and vibrations, from starts that learned potentials proposed, and r²SCAN+rVV10, optB88-vdW and RPBE are single points on those structures. optB88-vdW is close kin to rev-vdW-DF2, so their agreement shows little, and RPBE has no dispersion, so it binds large fragments too weakly. A star marks what is adsorbed. Each fragment is alone in its cell on a clean face, where a film that grows is crowded and rough. Energies are electronic, with no zero-point energy unless they say so. The slab is Rh80, with its lowest 48 atoms held, in a cell of 1.16 nm² by 25 Å, with a dipole correction. Its k-mesh is 2×2 shifted for structures and 3×3 for energies, which are extrapolated from a Gaussian smearing of 0.2 eV. Each energy had a search for lower electronic states. rev-vdW-DF2's also tested for a magnet, and the other methods have spin only where it found one. Wavenumbers are with the slab held still, so by the reduced mass the stretch of a bond to one of its atoms is too low, by up to about half where that atom is much the lighter. Reactants and products are each at their lowest found, and apart, from runs that aren't among those timed here. Atoms count as bonded within 1.22 times the sum of their covalent radii plus 0.1 Å, and hollows of different stacking aren't told apart.", "search": "The learned potential PET-MAD began 18 scans and 40 guesses with the bonds half made, and refined the lowest, which it also tried at 24 other places. Another learned potential climbed from 32 copies of the lowest tops. DFT tried 3 of the lowest paths, and a lower one may exist. Moves between sites and conformers are taken to be faster than the step. One calculator jumped between all these structures, which is the likely cause of any warning on its trajectory's energy.", "known_errors": ["Against 15 barriers of small molecules on Ru, Rh, Ir and NiAl, derived from measurements (three are those of functionals that match molecular beams, one of them RPBE), the mean absolute error was 0.41 eV (46% of the mean size) in rev-vdW-DF2, 0.50 (55%) in r²SCAN+rVV10, 0.35 (39%) in optB88-vdW and 0.16 (18%) in RPBE. On average rev-vdW-DF2 put the 7 from the gas 0.56 eV (77%) too low, the 5 splittings on the surface 0.29 eV (31%) too low and the 3 recombinations 0.28 eV (22%) too high. In rev-vdW-DF2, 29 differences between them of over 0.2 eV (0.87 on average) were 58% off, and 86% had the right sign. So rev-vdW-DF2 missed our pass mark (0.2 eV and 25%, with differences under 50% off and 85% right in sign). RPBE met it. Trends between faces are barely tested. No measured case had a halogen, a precursor or a large ligand, or was on Mo or a silicide.", "A random 162 steps were searched again on PET-MAD alone, about three times as hard and from another seed. In rev-vdW-DF2 its top was over 0.1 eV lower (about 14% of a typical barrier) in 24, and that much higher in 11. Only 10 of the lower ones were converged saddles that lead to the products, and those were at most 0.5 eV lower.", "As a test of the program alone, VASP made r²SCAN+rVV10 single points on the same structures for 1099 steps of smaller fragments without spin. Its barriers differed from our DFT code's by a mean 0.004 eV (0.6% of their mean size), and by at most 0.03."], "outcome": "The top is a saddle that was converged on DFT's forces, with a negative curvature along its mode. DFT relaxations from its two sides gave the structures before and after it. Those could stop at 0.05 eV/Å, so either may be a shelf and no true minimum.", "top_above_the_reactants_eV": {"rev-vdW-DF2": 0.14, "r²SCAN+rVV10": 0.09, "optB88-vdW": 0.27, "RPBE": 0.3, "range": "0.21 eV, 105% of their mean size (0.18 eV without RPBE)"}, "reaction_energy_eV": {"rev-vdW-DF2": -0.47, "r²SCAN+rVV10": -0.53, "optB88-vdW": -0.39, "RPBE": -0.27, "range": "0.26 eV, 63% of their mean size (0.14 eV without RPBE)", "signs": "agree"}, "rates": {"about": "By transition-state theory, at kT/h over the highest in free energy of the top and the two sides, with no tunnelling, diffusion or count of equivalent paths. Where two fragments meet, a constant is per site, and is to be multiplied by both coverages. The adsorbate's atoms vibrate harmonically on a rigid slab, with imaginary modes and those under 50 cm⁻¹ raised to that, which understates the entropy of what is loosely bound.", "°C": [200, 300, 400], "forward": {"rev-vdW-DF2_zero_point_change_to_the_top_eV": -0.13, "rev-vdW-DF2_prefactor_over_the_top_at_300_°C_per_s": "2.0e+12", "log10_rate_constant_per_s": {"rev-vdW-DF2": [12.1, 12.2, 12.3], "r²SCAN+rVV10": [12.7, 12.7, 12.7], "optB88-vdW": [10.8, 11.1, 11.3], "RPBE": [10.5, 10.8, 11.1], "range": [2.2, 1.9, 1.6], "range_without_RPBE": [1.9, 1.6, 1.4]}}, "backward": {"rev-vdW-DF2_zero_point_change_to_the_top_eV": 0.01, "rev-vdW-DF2_prefactor_over_the_top_at_300_°C_per_s": "4.6e+12", "log10_rate_constant_per_s": {"rev-vdW-DF2": [6.0, 7.2, 8.0], "r²SCAN+rVV10": [6.0, 7.2, 8.0], "optB88-vdW": [5.5, 6.8, 7.7], "RPBE": [6.5, 7.5, 8.3], "range": [1.0, 0.7, 0.6], "range_without_RPBE": [0.5, 0.4, 0.3]}}}, "in_rev-vdW-DF2": {"apart": {"cyclo[C(CH2CH3)CH2CH2CHCH]*": "C to 1 Rh (×3)", "EtCpH*": "C to 1 Rh (×4)", "H*": "H to 2 Rh"}, "along_the_path": {"before": {"eV_against_the_top_on_the_structures_mesh": -0.03, "parting_C13–H15_Å": 1.21, "bonded": "C to 1 Rh (×3); C to 2 Rh; H to 1 Rh"}, "top": {"eV_against_the_top_on_the_structures_mesh": 0.0, "parting_C13–H15_Å": 1.4, "bonded": "C to 1 Rh (×3); C to 2 Rh; H to 1 Rh"}, "after": {"eV_against_the_top_on_the_structures_mesh": -0.5, "parting_C13–H15_Å": 2.66, "bonded": "C to 1 Rh (×2); C to 2 Rh (×2); H to 3 Rh"}}, "at_the_top": {"bonds_to_the_slab_Å": {"C8–Rh(s)": [2.13], "C9–Rh(s)": [2.22, 2.42], "C11–Rh(s)": [2.17], "C13–Rh(s)": [2.23], "H15–Rh(s)": [1.73]}, "own_bonds_Å": {"C1–C5": 1.53, "C5–C8": 1.51, "C8–C9": 1.45, "C9–C11": 1.48, "C11–C13": 1.48, "C13–H15": 1.4, "C8–C16": 1.53, "C13–C16": 1.53}, "bader_charge_e": -0.14, "bader_charges_e": {"C1": 0.02, "C5": 0.05, "C8": -0.06, "C9": -0.16, "C11": -0.12, "C13": -0.07, "C16": 0.04}, "work_function_eV": {"clean": 5.37, "with_it": 4.31}, "d_band_centre_of_the_bonded_atoms_when_clean_eV": -1.69, "largest_move_of_a_slab_atom_Å": 0.17, "wavenumbers_cm-1": "584i 62 89 118 123 167 220 246 253 313 392 413 446 555 579 661 729 737 774 842 888 905 919 934 950 1012 1029 1037 1087 1106 1143 1168 1209 1226 1248 1259 1292 1331 1347 1390 1400 1414 1434 1567 2754 2811 2830 2869 2875 2925 2940 2973 3016 3039", "structure_Å": "C1 0.00 0.00 3.23; H2 0.58 -0.67 3.88; H3 -0.03 0.99 3.70; H4 0.56 0.10 2.27; C5 -1.41 -0.53 2.97; H6 -1.94 -0.63 3.94; H7 -2.00 0.22 2.39; C8 -1.47 -1.87 2.27; C9 -2.73 -2.46 1.84; H10 -3.69 -1.96 2.10; C11 -2.62 -3.94 1.90; H12 -3.49 -4.53 2.24; C13 -1.26 -4.29 2.36; H14 -1.17 -5.18 2.99; H15 -0.32 -4.69 1.41; C16 -0.62 -2.99 2.85; H17 0.46 -2.91 2.60; H18 -0.70 -2.96 3.96; Rh(s) -1.45 -1.84 0.14; Rh(s) -4.23 -1.88 0.04; Rh(s) -1.52 -4.63 0.17"}}, "run_times": ["a search for a fragment's poses with the learned potential PET-MAD (98 atoms): 762 s on 16 vCPUs (AMD EPYC).", "a search for a step's saddles with the learned potential PET-MAD (98 atoms): 1,860 s on 16 vCPUs (AMD EPYC).", "rev-vdW-DF2 search for a saddle and its ends in our DFT code, with the learned potential PET-MAD choosing the steps (98 atoms): 1,855 s on 16 vCPUs (Intel Xeon).", "rev-vdW-DF2 relaxation of a slab in our DFT code (80 atoms): 67 s on 16 vCPUs (Intel Xeon).", "rev-vdW-DF2 single point on a slab in our DFT code, with a search for lower electronic states, 3 runs (80 to 98 atoms): 36 to 509 s each on 16 vCPUs (AMD EPYC).", "r²SCAN+rVV10 single point on a slab in our DFT code, with a search for lower electronic states, 2 runs (80 to 98 atoms): 157 to 229 s each on 16 vCPUs (AMD EPYC).", "optB88-vdW single point on a slab in our DFT code, with a search for lower electronic states, 2 runs (80 to 98 atoms): 129 to 144 s each on 16 vCPUs (Intel Xeon).", "RPBE single point on a slab in our DFT code, with a search for lower electronic states, 2 runs (80 to 98 atoms): 56 to 153 s each on 16 vCPUs (AMD EPYC, Intel Xeon).", "searches for saddles and their ends with a learned potential, and not DFT (98 atoms): 17 s on one shared H100.", "rev-vdW-DF2 force constants of an adsorbate by finite differences in our DFT code, 3 runs (98 atoms): 698 to 1,106 s each on 16 vCPUs (AMD EPYC)."]}